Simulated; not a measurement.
{"reaction": "Ti(OH)3 → Ti(OH)2 + OH", "what": "Loss of OH from trihydroxotitanium as a radical, in the gas", "ligands": {"OH": "hydroxo"}, "about": "Each species is calculated as one uncharged molecule in vacuum, in its lowest form found, whatever its form in a real solid, liquid or vapour. Molecules are chosen to fill series, and some have never been made.", "series": ["Loss of OH from M(OH)3 as a radical, in the gas", "Loss of X from TiX3 as a radical, in the gas", "Loss of OH from Ti(OH)ₙ as a radical, in the gas"], "method": {"program": "The DFT code, in Gaussian basis sets, with all electrons and scalar relativity (X2C).", "structures": "Shapes, conformers and spins were searched with the learned potential OrbMol-v2. The lowest few of each spin were then relaxed in PBE0-D3(BJ), which also gave the harmonic vibrations. That used x2c-TZVPPall on C and H, and the energies' basis on other atoms.", "energies": "Single points on those structures, each with a search for lower electronic states, in x2c-TZVPPall (quadruple zeta from K on) with added diffuse functions, and with no counterpoise correction. Open shells are unrestricted, and so is a singlet where that lowers it. Each species has the spin that is lowest in ωB97M-V, which is the main method. ωB97M(2) is a double hybrid. Its second-order term can fail badly for a partly filled d shell, above all in the first row.", "CCSD(T)": "On restricted Hartree–Fock orbitals, in x2c-TZVPPall, plus MP2's change on going to x2c-QZVPPall with added diffuse functions. Hf to Hg instead have cc-pwCVTZ-PP and cc-pwCVQZ-PP, with core potentials. The valence is correlated, with any shells just under it, and the rest is frozen. It isn't extrapolated to a complete basis.", "thermal_terms": "An ideal gas at 1 bar, of rigid rotors with PBE0-D3(BJ)'s unscaled harmonic vibrations. The entropy of modes under about 100 cm⁻¹ is damped by Grimme's formula. Only one conformer counts, so entropies and free energies of floppy molecules are rough. All the methods share these terms, and the spin–orbit shift.", "charges_and_bond_orders": "Intrinsic charges and spin populations come from the DFT code's own form of intrinsic atomic orbitals, and bond orders are Wiberg–Mayer indices in similar orbitals.", "spin_orbit_coupling": "Only degenerate radicals' first-order lowering is counted, from their PBE0 orbitals, or for a free atom from the DFT code's built-in PBE atom."}, "check_against_measurements": "This reaction counts as unchecked, as the check had too few cases like it. On 30 measured transition metals' bond enthalpies (nearly all to F, Cl or methyl, and none of them to Zr or Hf), ωB97M-V is off by a mean of 18 kJ/mol (4.8%), and passes the marks that were set beforehand.", "check_of_the_search": "Of 139 random reactions that were searched again, with 2.5 times the effort and other random starts, 0 of 263 species and 2 of 32 saddles came out over 4 kJ/mol lower. The largest fall in a barrier was 41 kJ/mol (13%). The reaction enthalpies moved by a mean of 0.1 kJ/mol (0.04%). That leaves out 1 whose repeat hadn't ended.", "products_less_reactants": {"enthalpy_at_298_K_kJ_per_mol": {"ωB97M-V": 490.8, "PBE0-D3(BJ)": 482.0, "r²SCAN-D4": 496.4, "ωB97M(2)": 494.8, "CCSD(T)": 503.2}, "agreement": "The 5 values agree on its sign. They span 21 kJ/mol, or 4% of ωB97M-V's.", "its_parts_kJ_per_mol": {"ωB97M-V electronic energy": 498.6, "spin–orbit shift": -0.8, "PBE0-D3(BJ) zero-point energy": -9.9, "heating to 298 K": 3.0}, "PBE0-D3(BJ)_entropy_at_298_K_J_per_mol_K": 134, "ωB97M-V_Gibbs_energy_at_1_bar_kJ_per_mol": {"298 K": 451, "500 K": 424, "700 K": 399}, "D3(BJ)_dispersion's_part_of_PBE0's_value_kJ_per_mol": 3.5}, "the_broken_bond_in_PBE0-D3(BJ)": {"ligand": "OH", "distances_Å": {"Ti–O": 1.805}, "bond_order": 0.97, "relaxed_force_constant_N_per_m": 327, "ligand's_intrinsic_charge_e": -0.44, "ligand's_Bader_charge_e": -0.65, "electronic_energy_to_part_the_unrelaxed_fragments_kJ_per_mol": 517, "their_relaxation_afterwards_kJ_per_mol": {"the rest": -27, "the ligand": -1}}, "ceilings_on_the_rate": {"method": "A rough ceiling, as no path was searched: the equilibrium constant, times the rate at which the two products would rejoin if every collision of hard spheres 5 Å across did so, and at most kT/h. A barrier to rejoining, a change of spin or the need to line up makes the real rate lower, perhaps by powers of ten. It's the forward rate alone, in the high-pressure limit, so a small molecule at a reactor's pressure can be far slower, and a surface far faster. The rates aren't checked against measurements, and an error of 10 kJ/mol changes one 8-fold at 300 °C. The methods share their entropies, whose error can be tenfold too, and isn't in the spread.", "200 °C": {"log10_of_the_rate_per_s": {"ωB97M-V": -37.2, "PBE0-D3(BJ)": -36.2, "r²SCAN-D4": -37.8, "ωB97M(2)": -37.7, "CCSD(T)": -38.6}, "spread_across_methods_in_powers_of_ten": 2.3, "in_ωB97M-V": {"set_by": "the products' parting", "ΔH_kJ_per_mol": 490, "log10_of_the_prefactor_of_exp(−ΔH/RT)_per_s": 16.8}}, "300 °C": {"log10_of_the_rate_per_s": {"ωB97M-V": -27.8, "PBE0-D3(BJ)": -27.0, "r²SCAN-D4": -28.4, "ωB97M(2)": -28.2, "CCSD(T)": -29.0}, "spread_across_methods_in_powers_of_ten": 1.9, "in_ωB97M-V": {"set_by": "the products' parting", "ΔH_kJ_per_mol": 489, "log10_of_the_prefactor_of_exp(−ΔH/RT)_per_s": 16.7}}, "400 °C": {"log10_of_the_rate_per_s": {"ωB97M-V": -21.3, "PBE0-D3(BJ)": -20.6, "r²SCAN-D4": -21.7, "ωB97M(2)": -21.6, "CCSD(T)": -22.2}, "spread_across_methods_in_powers_of_ten": 1.6, "in_ωB97M-V": {"set_by": "the products' parting", "ΔH_kJ_per_mol": 488, "log10_of_the_prefactor_of_exp(−ΔH/RT)_per_s": 16.6}}}, "species": [{"species": "Ti(OH)3", "name": "trihydroxotitanium", "formula": "H3O3Ti", "spin": "doublet", "⟨S²⟩_in_ωB97M-V": 0.752, "starts_relaxed": {"by the learned potential": 32, "by DFT, until clearly higher": 5}, "in_PBE0-D3(BJ)": {"bonds_to_the_centre": [{"ligand": "OH", "count": 3, "distances_Å": {"Ti–O": 1.805}, "bond_order": 0.97, "relaxed_force_constant_N_per_m": 327, "ligand's_intrinsic_charge_e": -0.44}], "angles_degrees": {"O–Ti–O": [120]}, "centre's_charge_e": {"intrinsic": 1.33, "Bader": 1.96}, "centre's_intrinsic_spin_population": 1.06, "dipole_moment_D": 0.0, "highest_filled_level_eV": -5.59, "orbital_gap_eV": 4.48, "zero_point_energy_kJ_per_mol": 99.0, "entropy_at_298_K_J_per_mol_K": 341, "strongest_harmonic_infrared_bands_[cm⁻¹,km/mol]": [[166, 58], [309, 401], [364, 291], [780, 557], [3991, 558]], "atoms_Å": "Ti 0.000 0.000 0.000; O 1.693 -0.180 -0.600; H 2.477 -0.719 -0.643; O -0.939 1.493 -0.384; H -0.957 2.343 -0.814; O -0.753 -1.312 0.984; H -1.520 -1.622 1.456"}}, {"species": "Ti(OH)2", "name": "dihydroxotitanium", "formula": "H2O2Ti", "spin": "triplet", "⟨S²⟩_in_ωB97M-V": 2.003, "spins_tried": ["singlet", "triplet"], "electronic_energies_of_other_low_spins_over_this_one_kJ_per_mol": {"broken-symmetry singlet (a mixture of spins, with ⟨S²⟩ = 1.00 in ωB97M-V)": {"ωB97M-V": 30.3, "PBE0-D3(BJ)": 41.4, "r²SCAN-D4": 40.1, "ωB97M(2)": 37.8}}, "starts_relaxed": {"by the learned potential": 66, "by DFT, until clearly higher": 10}, "in_PBE0-D3(BJ)": {"bonds_to_the_centre": [{"ligand": "OH", "count": 2, "distances_Å": {"Ti–O": 1.813}, "bond_order": 0.92, "relaxed_force_constant_N_per_m": 383, "ligand's_intrinsic_charge_e": -0.49}], "angles_degrees": {"O–Ti–O": [163]}, "centre's_charge_e": {"intrinsic": 0.97, "Bader": 1.43}, "centre's_intrinsic_spin_population": 2.07, "dipole_moment_D": 0.56, "highest_filled_level_eV": -4.9, "orbital_gap_eV": 3.43, "zero_point_energy_kJ_per_mol": 66.5, "entropy_at_298_K_J_per_mol_K": 292, "strongest_harmonic_infrared_bands_[cm⁻¹,km/mol]": [[378, 152], [396, 127], [413, 38], [776, 341], [4015, 363]], "atoms_Å": "Ti 0.000 0.000 0.000; O 1.730 -0.221 0.494; H 2.559 -0.420 0.916; O -1.813 -0.016 -0.023; H -2.744 -0.114 0.143"}}, {"species": "OH", "name": "hydroxyl radical", "formula": "HO", "smiles": "[OH]", "spin": "doublet", "⟨S²⟩_in_ωB97M-V": 0.753}], "run_times": ["search over shapes, conformers and spins, with the learned potential OrbMol-v2, 3 runs (2 to 7 atoms): 14 to 42 s each on 4 vCPUs (AMD EPYC, Intel Xeon).", "PBE0-D3(BJ) relaxations and vibrations, in the DFT code, 3 runs (2 to 7 atoms): 5 to 1,552 s each on 4 vCPUs (AMD EPYC).", "single points in four functionals, with PBE0's charges and bond orders, in the DFT code, 4 runs (2 to 7 atoms): 8 to 199 s each on 4 vCPUs (AMD EPYC).", "CCSD(T) in a triple-zeta basis, and MP2 in a quadruple-zeta one, in the DFT code, 2 runs (5 to 7 atoms): 114 to 132 s each on 8 vCPUs (AMD EPYC).", "CCSD(T) in a triple-zeta basis, and MP2 in a quadruple-zeta one, in the DFT code (2 atoms): 3 s on 4 vCPUs (AMD EPYC).", "PBE0-D3(BJ) single points of the two unrelaxed fragments, in the DFT code (5 atoms): 14 s on 4 vCPUs (AMD EPYC)."]}